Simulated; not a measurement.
{"material": "a (001) superlattice of anatase TiO₂ and ZrO₂, with 2 and 1 planes of cations in turn, stress-free", "wanted": "its permittivity, soft modes and gap, as a capacitor's dielectric", "series": ["a (001) superlattice of anatase TiO₂ and ZrO₂, stress-free: the number of planes of each changes", "a (001) superlattice of anatase TiO₂ and another oxide, with 2 and 1 planes of cations in turn, stress-free: that oxide changes", "a (hkl) superlattice of anatase TiO₂ and ZrO₂, with 2 and 1 planes of cations in turn, stress-free: the layers' plane changes"], "method": "Plane-wave PAW DFT in VASP 6.6.1 (a patched build, r10 and r13), at 0 K and without spin, in a neutral periodic cell, Ti₈Zr₄O₂₄. It has a cutoff of 600 eV, mostly the GW potentials, a correction for Pulay stress, and 16 k-points, moved a quarter of a step off Γ. The learned potential PET-MAD searched for distortions from 34 shaken starts, and PBEsol relaxed its lowest 3 minima and went on from the lowest. Each functional relaxed the atoms and the lattice itself, and went on downhill wherever a vibration at Γ was unstable, alone or with a strain, whose stiffness was taken from the learned potential. So only distortions with this cell's period were tried. Force constants are by central differences: along all 105 directions in PBEsol, and along the soft and polar ones (22 in r²SCAN+rVV10 and 20 in the LDA) in the others, with PBEsol's between the rest. Optical permittivities and Born charges are by perturbation theory, which VASP doesn't have for meta-GGAs. So each permittivity that is labelled r²SCAN+rVV10 has that functional's structure and forces, but PBEsol's optical part and Born charges on that structure. For fields of 1 MV/cm, the atoms are relaxed at fixed strain under the field's forces on their zero-field Born charges, with the symmetry that the field leaves. Gaps are on a finer mesh through Γ. A hybrid's is for the r²SCAN+rVV10 structure, as PBEsol's gap there plus the hybrid's change from it on a coarse mesh. The dielectric-dependent hybrid is PBE0 with its share of exact exchange set to 1 over PBEsol's mean optical permittivity there. In the LDA the force constants and the relaxations in a field have a real-space grid twice as fine as the structure's, since the force on Zr is sensitive to it.", "definitions": "Permittivities are relative and at fixed strain, for one domain with classical ions at 0 K, and have no part from moving walls, hopping defects or carriers. a, b and c are the conventional axes of the ideal anatase structure, as this cell deforms them. Where it shears them, values along a, b and c are along the three perpendicular directions that lie nearest to them. A mean is a third of the trace. A numerical range is for every force constant being 0.1 eV/Å² stiffer or softer, and a permittivity is given as over a value where a direction that carries a dipole is too flat to resolve. The permittivity between two fields is the change in electric displacement over the change in field, each applied to the relaxed cell. An axis's soft mode is the lowest transverse vibration that gives at least a tenth of the ions' permittivity along it, or else the one that gives most. Where several give about a tenth, a slight change in the forces can change which that is. A negative frequency is an imaginary one. A polar distortion is one that allows a polarisation which the ions on their ideal sites wouldn't, and may be only a dopant's off-centring. Shifts are from the nearest ideal sites, less the anions' mean shift. Their polarisation has no part from the electrons, and includes that of the atoms that move around a dopant or vacancy, which isn't ferroelectricity. Space groups hold within 0.012 Å, and coordinations are Hoppe's effective ones. A cell's framework is the bonds of the cations on Ti's sites, up to 1.3 times each one's mean length. The cell counts as its phase while it keeps most of the ideal framework's bonds, gains few others, and keeps roughly its shape, so it may be tilted, distorted, or rebuilt around a dopant.", "known_errors": ["Against measurements, where the first method is judged by marks that were set beforehand. In these checks alone, a cell with any polar distortion counts as having a 1/ε of 0, since none of the measured crystals is ferroelectric.", "1/ε of rutile, anatase, SnO₂ and GeO₂ at room temperature, in r²SCAN+rVV10, PBEsol and the LDA: 7 values are off by a mean 27%, 31% and 21%, or with signs −23%, −31% and −19% (mark 20%). That misses.", "1/ε of rutile, titanates and BaZrO₃ under 50 K, in r²SCAN+rVV10, PBEsol and the LDA: 6 values are off by a mean 32%, 49% and 31%, or with signs −27%, −49% and −2.7% (mark 20%). That misses.", "1/ε between undoped oxides or their axes, in r²SCAN+rVV10, PBEsol and the LDA: 20 changes are off by 23%, 24% and 26% of their mean size (mark 50%); the sign is right in 20, 20 and 20 of 20 (mark 80%). That passes. Scored again afterwards, with each polar cell's own permittivity: 20 changes are off by 24%, 26% and 26% of their mean size; the sign is right in 20, 19 and 20 of 20.", "SrTiO₃'s permittivity between ±1 MV/cm at room temperature, from a fit that is probably extrapolated, and which of two directions in rutile a field lowers more, in r²SCAN+rVV10, PBEsol and the LDA: 1 value is off by 39%, 54% and 17%, or with signs 39%, 54% and 17% (mark 30%); the sign is right in 1, 1 and 1 of 1 (mark 100%). That misses.", "Undoped oxides' soft modes at room temperature, in r²SCAN+rVV10, PBEsol and the LDA: 11 values are off by a mean 17%, 27% and 15%, or with signs −14%, −27% and −9% (mark 15%). That misses.", "Undoped oxides' lattice constants at room temperature, in r²SCAN+rVV10, PBEsol and the LDA: 12 values are off by a mean 0.2%, 0.3% and 1.2%, or with signs −0.2%, −0.3% and −1.2% (mark 0.5%). That passes.", "Undoped oxides' optical permittivity, which for the first method is PBEsol's on its structure, in r²SCAN+rVV10, PBEsol and the LDA: 7 values are off by a mean 15%, 16% and 15%, or with signs 15%, 16% and 15% (mark 10%). That misses.", "Undoped oxides' gaps, mostly optical ones, in HSE06, the dielectric-dependent hybrid, r²SCAN+rVV10, PBEsol and the LDA: 18 values are off by a mean 8%, 6%, 29%, 42% and 40%, or with signs −2.6%, 3.0%, −29%, −42% and −40% (mark 10%); 11 changes are off by 38%, 20%, 38%, 48% and 43% of their mean size (mark 50%); the sign is right in 10, 11, 10, 9 and 10 of 11 (mark 80%). That passes.", "No superlattice has a check against measurements.", "A ferroelectric cell's permittivity is that of one frozen domain. So a dopant or strain that makes it more polar can lower it here, and yet raise it at room temperature, by bringing the Curie point nearer. No such permittivity has a check against measurements.", "A finer k-mesh moved a soft mode's force constant by up to 0.1 eV/Å² in rutile, anatase and SrTiO₃, which is about 3% of a permittivity of 100, and 30% of one of 1,000. Equivalent axes can differ by as much. Four cases were repeated whole on finer meshes, which moved their gaps by under 1%.", "In the first 63 repeats in Quantum ESPRESSO, with other potentials, PBEsol's 1/ε differed by a median 3%. Soft crystals differed more: KTaO₃'s permittivity was about 330 here and 2,500 there, and BaO's 109 and 75.", "The learned potential slightly favours polar forms. Of the first 135 cells that were searched again from another seed, two ended lower, by 1 and 4 meV per formula unit. "], "static_permittivity_normal_to_the_layers": {"r²SCAN+rVV10": 21.9, "PBEsol": 23.0, "LDA": 21.4}, "static_permittivity_along_a_b_c": {"r²SCAN+rVV10": [43.3, 43.3, 21.9], "PBEsol": [49.2, 49.2, 23.0], "LDA": [49.1, 49.1, 21.5]}, "mean_static_permittivity": {"r²SCAN+rVV10": 36.2, "PBEsol": 40.5, "LDA": 39.9}, "principal_static_permittivities": {"r²SCAN+rVV10": [19.5, 41.7, 47.4], "PBEsol": [20.5, 47.4, 53.5], "LDA": [19.1, 46.8, 53.7]}, "optical_permittivity_along_a_b_c": {"PBEsol on the r²SCAN+rVV10 structure": [5.76, 5.76, 5.34], "PBEsol": [5.75, 5.75, 5.34], "LDA": [5.89, 5.89, 5.37]}, "normal to the layers": {"static_permittivity's_numerical_range": {"r²SCAN+rVV10": [21.7, 22.1], "PBEsol": [22.8, 23.2], "LDA": [21.3, 21.7]}, "permittivity_between_fields_of_±1_MV_per_cm": {"r²SCAN+rVV10": 21.9, "PBEsol": 22.9, "LDA": 21.4}, "polarisation_gained_in_each_field_uC_per_cm2": {"r²SCAN+rVV10": [1.85, 1.85], "PBEsol": [1.94, 1.94], "LDA": [1.81, 1.81]}, "energy_stored_in_each_field_J_per_cm3": {"r²SCAN+rVV10": [0.92, 0.92], "PBEsol": [0.96, 0.96], "LDA": [0.91, 0.91]}}, "soft_mode_along_a_b_c_per_cm": {"r²SCAN+rVV10": [225, 225, 162], "PBEsol": [213, 213, 155], "LDA": [150, 150, 150]}, "its_share_of_the_ions'_permittivity": {"r²SCAN+rVV10": [0.17, 0.17, 0.1], "PBEsol": [0.17, 0.17, 0.1], "LDA": [0.11, 0.11, 0.11]}, "the_cell's_lowest_and_highest_optical_vibration_per_cm": {"PBEsol": [35, 835]}, "gap_eV": {"r²SCAN+rVV10": 2.79, "PBEsol": 2.42, "LDA": 2.31, "HSE06": 3.96, "dielectric-dependent hybrid": 4.02}, "dielectric-dependent_hybrid's_share_of_exact_exchange": 0.178, "space_group": {"r²SCAN+rVV10": "C2/c", "PBEsol": "C2/c", "LDA": "C2/c"}, "a_b_c_A": {"r²SCAN+rVV10": [3.868, 3.868, 9.889], "PBEsol": [3.863, 3.863, 9.894], "LDA": [3.828, 3.828, 9.834]}, "angles_deg": {"r²SCAN+rVV10": [89.8, 89.8, 90.0], "PBEsol": [89.8, 89.8, 90.0], "LDA": [89.8, 89.8, 90.0]}, "volume_per_formula_unit_A3": {"r²SCAN+rVV10": 36.99, "PBEsol": 36.91, "LDA": 36.03}, "mean_polar_shift_of_Ti_along_a_b_c_A": {"r²SCAN+rVV10": [0.0, 0.0, 0.0], "PBEsol": [0.0, 0.0, 0.0], "LDA": [0.0, 0.0, 0.0]}, "what_explains_them_in_r²SCAN+rVV10": {"by_element": {"Ti": {"mean_bond_A": 1.951, "shortest_bond_A": 1.846, "coordination": 5.7, "largest_shift_A": 0.17, "mean_PBEsol_born_charge_along_a_b_c_e": [6.12, 6.12, 5.25]}, "Zr": {"mean_bond_A": 2.06, "shortest_bond_A": 2.021, "coordination": 5.7, "largest_shift_A": 0.01, "mean_PBEsol_born_charge_along_a_b_c_e": [5.35, 5.35, 5.64]}, "O": {"largest_shift_A": 0.18, "mean_PBEsol_born_charge_along_a_b_c_e": [-2.93, -2.93, -2.69]}}, "framework's_bonds": {"ideal": 72, "lost": 0, "new": 0}, "valence_edge": {"over_the_mean_potential_at_the_oxygen_cores_eV": 122.29, "elements'_shares": {"O": 0.97}}, "conduction_edge": {"over_the_mean_potential_at_the_oxygen_cores_eV": 125.09, "elements'_shares": {"Ti": 0.92, "O": 0.07}}}, "changes": {"from": "anatase TiO₂, stress-free", "1000 over the mean static permittivity": {"r²SCAN+rVV10": 6.6, "PBEsol": 5.4, "LDA": 2.7, "methods_agree_on_the_sign": "yes"}, "the gap, in eV": {"r²SCAN+rVV10": 0.24, "PBEsol": 0.28, "LDA": 0.2, "HSE06": 0.27, "dielectric-dependent hybrid": 0.52, "methods_agree_on_the_sign": "yes"}}, "r²SCAN+rVV10_structure": {"cell_A": [[3.868, 3.868, 0.013], [3.868, -3.868, 0.0], [-1.959, -1.959, -14.839]], "fractional_positions": {"Ti": "0.1870 0.7678 0.8403; 0.1870 0.4822 0.3403; 0.9797 0.2678 0.4930; 0.6870 0.2678 0.8403; 0.6870 0.9822 0.3403; 0.9797 0.9822 0.9930; 0.4797 0.7678 0.4930; 0.4797 0.4822 0.9930", "Zr": "0.3333 0.0025 0.6667; 0.3333 0.2475 0.1667; 0.8333 0.5025 0.6667; 0.8333 0.7475 0.1667", "O": "0.4306 0.5002 0.8623; 0.1042 0.7517 0.7065; 0.2360 0.7498 0.9710; 0.1042 0.4983 0.2065; 0.0625 0.2517 0.6268; 0.2360 0.5002 0.4710; 0.9306 0.0002 0.8623; 0.6042 0.2517 0.7065; 0.7360 0.2498 0.9710; 0.4065 0.0014 0.8142; 0.2602 0.0014 0.5192; 0.6042 0.9983 0.2065; 0.2602 0.2486 0.0192; 0.4065 0.2486 0.3142; 0.7360 0.0002 0.4710; 0.0625 0.9983 0.1268; 0.4306 0.7498 0.3623; 0.5625 0.7517 0.6268; 0.9065 0.5014 0.8142; 0.7602 0.5014 0.5192; 0.9306 0.2498 0.3623; 0.7602 0.7486 0.0192; 0.9065 0.7486 0.3142; 0.5625 0.4983 0.1268"}}, "run_times": ["a search with the learned potential PET-MAD (36 atoms): 248 s on 16 vCPUs (AMD EPYC).", "PBEsol relaxation in VASP, 4 runs (36 atoms): 389 to 648 s each on 32 vCPUs (AMD EPYC, Intel Xeon).", "PBEsol forces on displaced atoms in VASP, 4 runs (36 atoms): 1,248 to 1,856 s each on 32 vCPUs (AMD EPYC).", "r²SCAN+rVV10 relaxation in VASP, 2 runs (36 atoms): 1,040 to 1,877 s each on 32 vCPUs (AMD EPYC, Intel Xeon).", "PBEsol permittivity and Born charges by perturbation theory in VASP, 2 runs (36 atoms): 2,569 to 3,774 s each on 32 vCPUs (AMD EPYC, Intel Xeon).", "r²SCAN+rVV10 forces on displaced atoms in VASP, 6 runs (36 atoms): 683 to 1,609 s each on 32 vCPUs (AMD EPYC).", "LDA relaxation in VASP, 2 runs (36 atoms): 571 to 598 s each on 32 vCPUs (AMD EPYC, Intel Xeon).", "LDA forces on displaced atoms in VASP, 5 runs (36 atoms): 448 to 1,306 s each on 32 vCPUs (AMD EPYC, Intel Xeon).", "r²SCAN+rVV10 relaxation under constant forces in VASP (36 atoms): 2,078 s on 32 vCPUs (AMD EPYC).", "r²SCAN+rVV10 levels on a fine mesh in VASP (36 atoms): 350 s on 32 vCPUs (Intel Xeon).", "PBEsol relaxation under constant forces in VASP (36 atoms): 691 s on 32 vCPUs (AMD EPYC).", "PBEsol levels on a fine mesh in VASP, 2 runs (36 atoms): 292 to 301 s each on 32 vCPUs (AMD EPYC).", "LDA permittivity and Born charges by perturbation theory in VASP (36 atoms): 1,953 s on 32 vCPUs (AMD EPYC).", "LDA relaxation under constant forces in VASP (36 atoms): 503 s on 32 vCPUs (Intel Xeon).", "LDA levels on a fine mesh in VASP (36 atoms): 238 s on 32 vCPUs (AMD EPYC).", "HSE06 single point in VASP (36 atoms): 1,283 s on 32 vCPUs (AMD EPYC).", "dielectric-dependent hybrid single point in VASP (36 atoms): 992 s on 32 vCPUs (Intel Xeon)."]}